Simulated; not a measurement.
{"formula": "RbLiHfS3", "space_group": "Cmcm", "property": "point defect", "of": {"defect": "Li vacancy"}, "method": {"name": "HSE06 supercell at one k-point, with the atoms held where r²SCAN left them after a search in PBEsol, and corrected for its size", "program": "VASP 6.6.1, with our DFT code for the band gap and the permittivities, and pydefect 0.10.1 for the correction"}, "notes": ["Charges from +1 to −1 were calculated, in a supercell of 60 atoms whose images lie 10.0 Å apart. There, at one mean-value k-point, away from Γ, VASP relaxed eight defect structures with PBEsol, and then, with r²SCAN, the best at each charge that the defect held. A relaxation stops, often at its first step in the second functional, once it is predicted to gain under 4 meV more in the first or 8 meV in the second, and that gain is counted. One that runs out of steps may have up to 50 meV left. The size correction (after Kumagai and Oba) uses a static permittivity of 7 to 42 by axis.", "The remaining notes are on the crystal's structure and ground state.", "The gap in r²SCAN is typically 20 to 30% too narrow, by our tests."], "caution": "Some of these results are doubtful; see the notes after them.", "structure": {"cell": {"a": 3.789, "b": 14.504, "c": 9.967}, "sites": [["Rb", "4c", 0, 0.2624, 0.25], ["Li", "4c", 0, 0.5432, 0.25], ["Hf", "4a", 0, 0, 0], ["S", "4c", 0, 0.9517, 0.25], ["S", "8f", 0, 0.3837, 0.5433]], "relaxed_in": "r²SCAN", "starting_structure": "a calculated one, made by putting other elements into a structure from the Materials Project or the Crystallography Open Database and relaxing it with the learned potential PET-OMat"}, "values": {"host_band_gap_eV": 2.51, "stable_charges": [1, -1], "further_charges_may_be_stable": true, "transition_levels": [{"charges": "+1/-1", "above_valence_band_eV": 0.77, "below_conduction_band_eV": 1.74}]}, "ground_state": {"method": "r²SCAN", "program": "our DFT code", "energy_above_hull_meV_per_atom": 6, "magnetic_order": "none"}, "notes_on_the_results": {"notes": ["VASP then ran HSE06 on four of the defect's structures and on the perfect cell, with the atoms held. Those are the states that were stable in r²SCAN or might become so, and the hybrid hasn't tested any other charge. The valence-band top is the perfect cell's highest level, moved by r²SCAN's step from its k-point to the true top, and the gap of 2.5 eV is HSE06's by our DFT code. These values leave out spin–orbit coupling, which narrows the ground state's gap by 0.02 eV.", "As the Fermi level rises through the gap, the defect's charge goes from +1 to −1. (+1/−1) lies 0.77 eV above the valence-band top and 1.74 eV below the conduction-band bottom. It takes more than one electron at once (negative U), and there the charge 0 lies 0.43 eV higher.", "Counting from the valence-band top, the study from r²SCAN's energies, in the same gap, has (+1/−1) at 0.64 eV.", "At a charge of −1, its 4 nearest S (at first 2.32 Å away) move by under 0.05 Å on average. At a charge of +1, its 4 nearest S (at first 2.32 Å away) move by up to 0.1 Å outwards and 0.8 Å inwards, and two S have formed a bond of 2.10 Å.", "The study in r²SCAN has these doubts, which the hybrid hasn't tested. With the Fermi level at the valence-band top, Hf on Li's site and a distant vacancy of Hf together cost 0.5 eV less, so there this vacancy may turn into such a pair.", "HSE06 often makes so wide a gap too narrow, by a few tenths of an eV or, in the widest, by over 2 eV, so levels may lie further from one edge or both than is given, and one just inside the true gap may be missed.", "Another form of this crystal is 2 meV per atom lower, so this one may be unstable to a distortion that this supercell can't hold."], "on_the_method": {"known_error": "This sort of defect wasn't checked systematically, but donors' levels deeper than 0.1 eV were 0.3 eV from measured ones on average, and anion vacancies' 0.5 eV."}}, "run_times": {"this_property": ["Our DFT code, r²SCAN single point (12 atoms, 48 k-points): 9 s on 4 vCPUs (AMD EPYC).", "Our DFT code, HSE06 single point with band energies (12 atoms, 48 k-points, bands at 3 k-points): 77 s on 16 vCPUs (AMD EPYC).", "Our DFT code, r²SCAN single point with band energies (12 atoms, 80 k-points, bands at 4 k-points): 11 s on 4 vCPUs (AMD EPYC).", "Our DFT code, r²SCAN DFPT Γ-point phonons, permittivity and Born charges with their ground state (12 atoms, 81 k-points, 375-point k-mesh for the density and further k-points of its own for the field's response): 87 s on 16 vCPUs (AMD EPYC).", "pydefect, finite-size charge corrections, 16 runs: 2 to 5 s each on 4 vCPUs (Intel Xeon), summing to 40 s.", "Its runs, timed or not, include those on the perfect crystal, and the semilocal search for the defect's structures."]}}